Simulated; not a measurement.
{"formula": "CrP4", "space_group": "C2/c", "property": "sound speeds, the Debye temperature, and rough estimates of the thermal conductivity", "method": {"name": "Christoffel's equation for sound, starting from the crystal as relaxed in MS2", "program": "VASP 6.6.1", "in_general": "The elastic constants, from strained cells in the ground state's own method, give the speeds and the Debye temperature. Cahill's model gives the conductivity of a glass, and Slack's formula a rough one for the crystal, with no scattering calculated and the anharmonicity guessed from Poisson's ratio. In our test on 51 measured crystals, with r²SCAN's elastic constants, Slack's was typically off by a factor of 2.6, either way. The ground state's own program gives the stresses. Our own scripts fit the elastic constants to them, and apply the published formulas."}, "values": {"longitudinal_sound_speed_of_a_polycrystal_in_km/s": null, "shear_sound_speed_of_a_polycrystal_in_km/s": null, "Debye_mean_of_the_sound_speeds_in_km/s": null, "highest_sound_speed_in_any_direction_in_km/s": null, "lowest_sound_speed_in_any_direction_in_km/s": null, "acoustic_impedance_of_a_polycrystal_in_MRayl": null, "Debye_temperature_from_the_elastic_constants_in_K": null, "least_lattice_thermal_conductivity_at_300_K_by_Cahill's_model_in_W/(m_K)": null, "lattice_thermal_conductivity_at_300_K_by_Slack's_formula_in_W/(m_K)": null}, "structure": {"cell": {"a": 5.181, "b": 10.856, "c": 5.918, "beta": 111.51}, "sites": [["Cr", "4e", 0, 0.07, 0.25], ["P", "8f", 0.2264, 0.2721, 0.8124], ["P", "8f", 0.2265, 0.4147, 0.3171]], "relaxed_in": "MS2", "starting_structure": "a calculated one from the Materials Project"}, "notes_on_the_results": {"notes": ["Sound, from the elastic constants by VASP's MS2: not settled, since a strained cell's calculation failed."]}, "run_times": {"this_calculation": ["The learned potential PET-OMat, finite-difference Hessian to precondition DFT's relaxation, 3 runs (20 atoms): 8 to 12 s each on 4 vCPUs (AMD EPYC), summing to 32 s.", "VASP, MS2 relaxation in a fixed cell for the elastic constants, 2 runs (20 atoms, 550 k-points, spin-polarised): 1.7 h (5 steps) and 2.5 h (7 steps) on 32 vCPUs (Intel Xeon).", "VASP, MS2 relaxation in a fixed cell for the elastic constants, unfinished (20 atoms, 550 k-points, spin-polarised): 2.1 h on 32 vCPUs (AMD EPYC).", "Together these used 198 vCPU-hours."]}}